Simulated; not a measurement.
{"formula": "C24H22Cl6N6O4Zn", "space_group": "C2", "property": "band gap", "method": {"name": "HSE06, without phonons or spin–orbit coupling, but for the values that name the coupling", "program": "dft", "known_error": "In our tests on crystals of molecules or rare-gas atoms, HSE06's gap was 2 to 4.6 eV narrower than our G₀W₀'s and 3.8 narrower than one measured band gap, though 0.3 above one edge of absorption."}, "notes": ["HSE06's band edges were sought on its k-mesh, at points where the ground state's bands lie at or near their edges, and where its own levels pointed to a narrower gap. So a place that symmetry doesn't fix is usually taken from those bands, and is only rough.", "Coordinates of k are in the reciprocal axes of the conventional cell."], "values": {"band_gap_eV": 5.22, "gap_type": "direct", "valence_top_at": "near k = (0.6, 0.33, 0.27)", "conduction_bottom_at": "near k = (0.6, 0.33, 0.27)", "least_direct_gap_eV": 5.22, "band_gap_with_spin_orbit_eV": 5.21}, "structure": {"cell": {"a": 16.583, "b": 5.418, "c": 16.258, "beta": 105.28}, "sites": [["Zn", "2a", 0, 0.0062, 0], ["C", "4c", 0.0441, 0.4771, 0.709], ["C", "4c", 0.0857, 0.7276, 0.7125], ["C", "4c", 0.1261, 0.4311, 0.0039], ["C", "4c", 0.133, 0.1432, 0.9174], ["C", "4c", 0.1371, 0.0324, 0.3481], ["C", "4c", 0.1567, 0.8424, 0.4069], ["C", "4c", 0.1876, 0.4488, 0.7652], ["C", "4c", 0.1877, 0.0725, 0.2935], ["C", "4c", 0.2262, 0.6941, 0.4133], ["C", "4c", 0.224, 0.2398, 0.6414], ["C", "4c", 0.2358, 0.3398, 0.8514], ["C", "4c", 0.2415, 0.4276, 0.7023], ["O", "4c", 0.1133, 0.3097, 0.7349], ["O", "4c", 0.1626, 0.6921, 0.7764], ["N", "4c", 0.0946, 0.2042, 0.9769], ["N", "4c", 0.1806, 0.5121, 0.9645], ["N", "4c", 0.184, 0.3261, 0.9097], ["H", "4c", 0.0055, 0.4643, 0.7539], ["H", "4c", 0.0079, 0.4289, 0.6446], ["H", "4c", 0.0516, 0.8758, 0.7334], ["H", "4c", 0.0829, 0.1473, 0.3437], ["H", "4c", 0.0982, 0.7754, 0.6515], ["H", "4c", 0.1064, 0.5366, 0.0515], ["H", "4c", 0.1264, -0.0277, 0.8822], ["H", "4c", 0.1699, 0.1247, 0.638], ["H", "4c", 0.2089, 0.9496, 0.12], ["H", "4c", 0.2404, 0.5458, 0.4594], ["H", "4c", 0.2454, 0.6529, 0.1599], ["Cl", "4c", 0.0345, 0.7923, 0.1237], ["Cl", "4c", 0.0933, 0.7937, 0.4754], ["Cl", "4c", 0.1567, 0.3086, 0.2204]], "relaxed_in": "r²SCAN+rVV10", "starting_structure": "a measured one from the Crystallography Open Database"}, "ground_state": {"method": "r²SCAN+rVV10", "program": "dft", "energy_above_hull_meV_per_atom": 336, "band_gap_eV": 4.34, "magnetic_order": "none"}, "notes_on_the_results": {"notes": ["The valence bands are as high at a point near k = (0.5, 0.33, 0), to within 0.01 eV.", "The conduction bands are as low at a point near k = (1, 0.39, 0), to within 0.01 eV.", "The gap with spin–orbit coupling is HSE06's, less the 0.01 eV that the coupling takes from the gap in r²SCAN on this structure."]}, "run_times": {"this_property": ["HSE06 single point with band energies (63 atoms, 15 k-points, bands at 8 k-points): 1.7 min on 32 vCPUs (Intel Xeon).", "r²SCAN single point, 2 runs (63 atoms): 34 s (25 k-points) and 71 s (80 k-points) on 16 vCPUs (Intel Xeon).", "r²SCAN single point with band energies, 2 runs (63 atoms, 25 k-points): 48 s (bands at 35 k-points) and 88 s (bands at 50 k-points) on 16 vCPUs (Intel Xeon).", "r²SCAN+SOC single point with band energies (63 atoms, 25 k-points, with a search for the band edges over many further k-points): 92 s on 16 vCPUs (AMD EPYC).", "Together these used 2.4 vCPU-hours.", "Of these, the runs added for a study of the band edges with spin–orbit coupling (methods run: r²SCAN, r²SCAN+SOC) used 89 vCPU-minutes.", "A calculation may also rest on runs that weren't added for it."]}}